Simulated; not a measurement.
{"formula": "In4As3P", "space_group": "Pmm2", "property": "point defect", "of": {"defect": "As vacancy", "site": ["As", "1c", 0.5, 0, 0.2544]}, "method": {"name": "DD-RSH-CAM supercell at one k-point, with the atoms held where r²SCAN+rVV10 left them after a search in PBEsol, and corrected for its size", "program": "VASP 6.6.1, with our DFT code for the band gap and the permittivities, and pydefect 0.10.1 for the correction", "known_error": "Seven anion vacancies' levels were 0.2 eV from measured ones on average."}, "notes": ["Those differ slightly, which adds to the error of any difference between the runs, and can by itself fail a check.", "Charges from +3 to −3 were calculated, in a supercell of 48 atoms whose images lie 10.4 Å apart. There, at one mean-value k-point, away from Γ, VASP relaxed 22 defect structures with PBEsol, and then, with r²SCAN+rVV10, the best at each charge that the defect held. A relaxation stops, often at its first step in the second functional, once it is predicted to gain under 4 meV more in the first or 8 meV in the second, and that gain is counted. One that runs out of steps may have up to 50 meV left. The size correction (after Kumagai and Oba) uses a static permittivity of 13.7 to 14.4 by axis, from our DFT code's perturbation theory with r²SCAN. That functional gives this crystal a direct gap of only 0.36 eV, so the permittivity is a rough one, from a coarse k-mesh that avoids the points of high symmetry. Of two sites it is on the one that is lowest at a charge of +3, by 0.10 eV in PBEsol. Its other charges were started only there, and on another site its levels may differ."], "caution": "Some of these results are doubtful; see the notes after them.", "values": {"host_band_gap_eV": 0.7, "stable_charges": [3, 1, -1], "further_charges_may_be_stable": true, "transition_levels": [{"charges": "+3/+1", "above_valence_band_eV": 0.19, "below_conduction_band_eV": 0.51}, {"charges": "+1/-1", "above_valence_band_eV": 0.69, "below_conduction_band_eV": 0.01}]}, "structure": {"cell": {"a": 4.264, "b": 8.531, "c": 6.032}, "sites": [["In", "1a", 0, 0, 0], ["In", "1b", 0, 0.5, 0.0151], ["In", "2h", 0.5, 0.2559, 0.4998], ["As", "1c", 0.5, 0, 0.2544], ["As", "2g", 0, 0.2536, 0.7538], ["P", "1d", 0.5, 0.5, 0.2532]], "relaxed_in": "r²SCAN+rVV10", "starting_structure": "a calculated one from the Materials Project"}, "ground_state": {"method": "r²SCAN+rVV10", "program": "our DFT code", "energy_above_hull_meV_per_atom": 2, "magnetic_order": "none"}, "notes_on_the_results": {"notes": ["VASP then ran DD-RSH-CAM on five of the defect's structures and on the perfect cell, with the atoms held. Those are the states that were stable in r²SCAN or might become so, and the hybrid hasn't tested any other charge. The valence-band top is the perfect cell's highest level, moved by r²SCAN's step from its k-point to the true top, and the gap of 0.7 eV is DD-RSH-CAM's by our DFT code. DD-RSH-CAM's share of exact exchange falls from 100% at short range to 8% at long range, which is the inverse of the crystal's electronic permittivity, and is half way between at 0.4 Å.", "As the Fermi level rises through the gap, the defect's charge goes from +3 to +1, then −1. (+3/+1) lies 0.19 eV above the valence-band top and 0.51 eV below the conduction-band bottom. It takes more than one electron at once (negative U), and there the charge +2 lies 0.22 eV higher. (+1/−1) lies 0.69 eV above the valence-band top and 0.01 eV below the conduction-band bottom. It takes more than one electron at once, but there the charge 0 lies 0.01 eV higher by a hydrogen-like estimate, so near that a negative U isn't shown.", "Counting from the valence-band top, the study from r²SCAN+rVV10's energies, in HSE06's gap of 0.6 eV, has (+3/+1) at 0.01 eV; (+1/−1) at 0.51 eV. That puts (+3/+1) 0.63 eV and (+1/−1) 0.12 eV below HSE06's conduction-band bottom.", "At a charge of +3, its 4 nearest In (at first 2.63 Å away) move about 0.55 Å outwards. At a charge of +1, its 4 nearest In (at first 2.63 Å away) move by up to 0.4 Å outwards and 0.5 Å inwards. At a charge of −1, its 4 nearest In (at first 2.63 Å away) move about 0.4 Å inwards.", "That near the valence-band top, and at so high a charge, (+3/+1) may not lie in the gap at all, given the error of the correction for the cell's size.", "The level (+1/−1) lies so near the conduction-band bottom that the charge −1 may not be stable.", "The remaining notes are on the crystal's structure and ground state.", "In r²SCAN+rVV10, a gap as narrow as this crystal's is often half the real one, or less."]}, "run_times": {"this_property": ["Our DFT code, r²SCAN DFPT permittivity and Born charges with their ground state (8 atoms, 180 k-points, further k-points of its own for the field's response): 1.7 min on 16 vCPUs (Intel Xeon).", "Our DFT code, RPA@r²SCAN dielectric matrix at one q-point with its ground state (8 atoms, 4 k-points, 915 empty bands, 150 eV screening cutoff): 20 s on 16 vCPUs (AMD EPYC).", "Our DFT code, DD-RSH-CAM single point (8 atoms, 108 k-points): 68 s on 16 vCPUs (AMD EPYC).", "Our DFT code, DD-RSH-CAM's screened stand-in single point with band energies (8 atoms, 108 k-points, bands at 3 k-points): 2.6 min on 16 vCPUs (AMD EPYC).", "Our DFT code, r²SCAN single point, 2 runs (8 atoms): 10 s (54 k-points) and 20 s (180 k-points) on 4 vCPUs (AMD EPYC).", "Our DFT code, r²SCAN single point with band energies (8 atoms, 108 k-points, bands at 135 k-points): 10 s on 16 vCPUs (AMD EPYC).", "Our DFT code, r²SCAN single point with band energies, 3 runs (8 atoms, 108 k-points): from 10 s (bands at 4 k-points) to 14 s (bands at 17 k-points) on 4 vCPUs (AMD EPYC), summing to 35 s.", "Our DFT code, HSE06 single point with band energies (8 atoms, 108 k-points, bands at 3 k-points): 2.3 min on 16 vCPUs (AMD EPYC).", "Our DFT code, r²SCAN DFPT permittivity and Born charges with their ground state (8 atoms, 54 k-points): 87 s on 16 vCPUs (AMD EPYC).", "Our DFT code, r²SCAN DFPT Γ-point phonons with their ground state (8 atoms, 54 k-points): 7.7 min on 16 vCPUs (AMD EPYC).", "pydefect, finite-size charge corrections, 29 runs: 2 to 4 s each on 4 vCPUs, summing to 78 s.", "Its runs, timed or not, include those on the perfect crystal, and the semilocal search for the defect's structures."]}}